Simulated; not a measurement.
{"formula": "TlCu2O2", "space_group": "Imma", "property": "band gap and magnetic moments under pressure", "method": {"name": "r²SCAN, from cells of slightly less and more volume with the shape and atoms relaxed, at 0 K", "program": "dft", "known_error": "In our tests of r²SCAN on nine mostly stiff crystals without moments, the gap's dE/d ln V was on average 1.0 eV from the measured one and its dE/dP 7 meV per GPa, though a soft crystal's error per GPa can be many times that, and those tests say nothing of a magnet's slopes."}, "notes": ["The slopes leave out spin–orbit coupling, which can change them.", "The remaining notes are on the crystal's structure and ground state.", "r²SCAN can choose the wrong magnetic order, or give one to a crystal that really has none."], "caution": "Some of these results are doubtful; see the notes after them.", "structure": {"cell": {"a": 5.498, "b": 6.1, "c": 8.956}, "sites": [["Tl", "4e", 0, 0.25, 0.6059], ["Cu", "4a", 0, 0, 0], ["Cu", "4c", 0.25, 0.25, 0.25], ["O", "8h", 0, 0.0349, 0.2018]], "relaxed_in": "r²SCAN", "starting_structure": "a measured one from the Crystallography Open Database"}, "values": {"gap_slope_with_pressure_meV_per_GPa": 7.8, "gap_slope_with_log_volume_eV": -0.47, "least_direct_gap_slope_with_log_volume_eV": -1.21, "log_moment_slope_with_log_volume": -0.03, "hydrostatic_bulk_modulus_GPa": 59.7}, "ground_state": {"method": "r²SCAN", "program": "dft", "energy_above_hull_meV_per_atom": 0, "band_gap_eV": 0.9, "band_gap_with_spin_orbit_eV": 0.87, "magnetic_order": "antiferromagnetic"}, "notes_on_the_results": {"notes": ["With 2% less and more volume (steps of 0.02 in ln V), and the shape and atoms relaxed, in the same magnetic order, the pressure changes by +1.25 and −1.14 GPa, which is a bulk modulus of 59.7 GPa. Each 1% of volume changes a by 0.29%, b by 0.55% and c by 0.15%.", "The r²SCAN gap changes by +8 meV when squeezed and by −10 meV when stretched, so dE/d ln V is −0.47 eV and dE/dP is 7.8 meV per GPa.", "The least direct gap changes by +24 meV when squeezed and by −24 meV when stretched, so its dE/d ln V is −1.21 eV and its dE/dP is 20.3 meV per GPa.", "The integral of the spin density's size, which is 0.19 μB per atom, changes by +0.06% when squeezed and by −0.06% when stretched, so d ln m/d ln V is −0.03.", "A slope of under 1 eV in the volume is within the method's error, so even its sign is unsure.", "The remaining notes are on the crystal's structure and ground state.", "A non-collinear magnetic order, of which none was calculated, is likely to be lower.", "Without a U, the gap in r²SCAN of a compound with moments on an open d shell can be several times too narrow."]}, "run_times": {"this_property": ["r²SCAN relaxation in a fixed cell, 9 runs (20 atoms, 147 k-points, spin-polarised): from 43 s (2 steps) to 86 s (5 steps) on 16 vCPUs (AMD EPYC), summing to 9.3 min.", "r²SCAN single point with band energies, 3 runs (20 atoms, 147 k-points, spin-polarised): from 31 s (bands at 28 k-points) to 53 s (bands at 57 k-points) on 16 vCPUs (AMD EPYC), summing to 2.1 min.", "Together these used 3.0 vCPU-hours."]}}